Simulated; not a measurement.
{"formula": "GeNbTe6", "space_group": "C2/m", "property": "orbital make-up of the electronic states", "method": {"name": "r²SCAN+rVV10, with Löwdin's projections of the states", "program": "our DFT code", "known_error": "In our tests on 61 crystals, our DFT code and VASP agreed within 0.05 eV on a centre and 1 point on a share nine times in ten, but another choice of orbitals often changes a share by 10 to 60% of itself, and typically moves a centre by 0.1 eV, or by 0.3 for an early metal's d and 0.7 for a metal's p."}, "notes": ["Our DFT code projects the states on free atoms' orbitals, made orthogonal by Löwdin's method, and our own script averages over energy, so counts and shares are approximate.", "A shell's centre is the mean energy of the middle 80% of its filled states, over all its element's atoms, and its marks are the means around their 10% and 90% points. Its count includes its share of the bonds, so a formally empty shell has one too.", "Energies are from the Fermi level, and states are counted down to −17 eV. A shell may have gaps between its marks, so its centre is a mean and needn't be a level. Weight in a distant band can pull a mark far out, and the centre too.", "Densities of states are of both spins, and are converged to about 5%, except beside narrow peaks and in dips. Those at the Fermi level are averaged over about 0.1 eV, so beside a steep edge they take in its tail.", "The rest of the states lies in shells that aren't named, such as most elements' outer s, or in no orbital, as between the atoms. Most metals' empty p shells aren't projected on, so their neighbours' counts and shares take in part of that weight.", "These states are calculated without spin–orbit coupling, which would split Te 5p."], "values": {"filled_shells": {"Ge 4s": {"electrons_per_atom": 1.6, "centre_eV": -8.6, "lower_mark_eV": -12.9, "upper_mark_eV": -2.8}, "Ge 4p": {"electrons_per_atom": 2.4, "centre_eV": null, "lower_mark_eV": null, "upper_mark_eV": -1.9}, "Nb 4d": {"electrons_per_atom": 4.3, "centre_eV": -3.11, "lower_mark_eV": -7.8, "upper_mark_eV": -1.3}, "Te 5s": {"electrons_per_atom": 1.9, "centre_eV": -11.64, "lower_mark_eV": -13.4, "upper_mark_eV": -6.9}, "Te 5p": {"electrons_per_atom": 4.1, "centre_eV": -3.38, "lower_mark_eV": -6.4, "upper_mark_eV": -1.3}}, "states_at_the_fermi_level_per_eV_per_atom": 0.43, "mean_states_per_eV_per_atom_in_ranges_from_the_fermi_level": {"−1.5 to 0 eV": 0.34, "−0.3 to 0 eV": 0.32, "0 to 0.3 eV": 0.44, "0 to 1.5 eV": 0.56}, "shares_at_the_fermi_level_percent": {"Te 5p": 64, "Nb 4d": 24, "Ge 4p": 4, "Ge 4s": 3, "Te 5s": 2, "the rest": 3}, "states_at_the_fermi_level_per_eV_per_atom_of_its_element": {"Ge 4s": 0.097, "Ge 4p": 0.12, "Nb 4d": 0.84, "Te 5s": 0.014, "Te 5p": 0.36}}, "structure": {"cell": {"a": 14.097, "b": 3.866, "c": 17.942, "beta": 106.97}, "sites": [["Ge", "4i", 0.2191, 0, 0.4082], ["Nb", "4i", 0.2276, 0, 0.2593], ["Te", "4i", 0.0771, 0, 0.1115], ["Te", "4i", 0.1297, 0, 0.651], ["Te", "4i", 0.1885, 0, 0.8222], ["Te", "4i", 0.33, 0, 0.9801], ["Te", "4i", 0.3795, 0, 0.5401], ["Te", "4i", 0.4247, 0, 0.7438]], "relaxed_in": "r²SCAN+rVV10", "starting_structure": "a calculated one from the Open Quantum Materials Database"}, "ground_state": {"method": "r²SCAN+rVV10", "program": "our DFT code", "energy_above_hull_meV_per_atom": 25, "magnetic_order": "none"}, "notes_on_the_results": {"notes": ["Part of Ge 4p lies far down, among the s bands, which pull its lower mark down to −11.5 eV, and can pull its centre too, which comes out at −4.55 eV, so neither is given as a value.", "Within 1.5 eV of the Fermi level the density of states, per eV and atom and averaged over about 0.1 eV, is highest (0.72) at +0.60 eV. Within 1.5 eV of the Fermi level it is lowest (0.17) at −0.35 eV."]}, "run_times": {"this_property": ["Our DFT code, r²SCAN+rVV10 single point with density of states (16 atoms, 10×10×10 k-mesh, 18×18×18 k-mesh for the density of states): 15 min on 16 vCPUs (Intel Xeon)."]}}